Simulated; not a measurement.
{"formula": "Ba6PI3Br2", "space_group": "C2/m", "property": "relaxed structure and formation energy", "method": {"name": "r²SCAN+rVV10", "program": "dft"}, "notes": ["A learned potential took the relaxation's first steps, and DFT finished it. No distortion of lower symmetry was looked for, except any that an order of spins or orbitals brings, so the crystal may be unstable against one.", "The values with spin–orbit coupling rest on a further run, with no atom moved. All the others leave it out.", "The hull is built from a list of measured and predicted phases of these elements, in the same method. Most of those were relaxed by a learned potential and then loosely by DFT, which in a few left the potential's cell as it was.", "The states at the Fermi level are averaged over about 0.1 eV.", "A label such as Ba1 counts that element's sites, in the structure's order.", "Our list of phases has no other structure of this formula, so none was compared."], "values": {"formation_energy_eV_per_atom": -1.732, "energy_above_hull_meV_per_atom": 29, "cohesive_energy_eV_per_atom": 3.75, "band_gap_eV": 0.0, "states_at_fermi_level_per_eV_per_atom": 0.5, "unenhanced_sommerfeld_coefficient_mJ_per_K2_per_mol_of_atoms": 1.19, "density_g_per_cm3": 5.03, "volume_Å3_per_atom": 38.39, "magnetic_order": "none", "formation_energy_with_spin_orbit_eV_per_atom": -1.725, "band_gap_with_spin_orbit_eV": 0.0, "states_at_fermi_level_with_spin_orbit_per_eV_per_atom": 0.5, "dimensions_of_bonding": 3, "is_polar": false, "nearest_neighbours_Å": {"Ba–P": 3.12, "Ba–Br": 3.28, "Ba–I": 3.49}, "neighbours": {"Ba1": "1 P at 3.14 Å, 2 Br at 3.30 Å and 3 I (2 at 3.51 and 1 at 3.61 Å) [BaPBr₂I₃ octahedron, angles 83 to 94°]", "Ba2": "1 P at 3.12 Å, 2 Br at 3.28 and 3.29 Å and 3 I (2 at 3.49 and 1 at 3.58 Å) [BaPBr₂I₃ octahedron, angles 82 to 95°]", "P": "6 Ba (4 at 3.12 and 2 at 3.14 Å)", "I1": "6 Ba (4 at 3.49 and 2 at 3.61 Å)", "I2": "6 Ba (2 at 3.49, 2 at 3.51 and 2 at 3.58 Å)", "Br": "6 Ba (2 at 3.28, 2 at 3.29 and 2 at 3.30 Å)"}, "lowest_mixture_of_other_formulas": [{"formula": "Ba6P2I3Br", "space_group": "C2/m", "share_of_atoms": 0.5, "formation_energy_eV_per_atom": -1.744, "structure_is_from": "Alexandria"}, {"formula": "BaIBr", "space_group": "Pnma", "share_of_atoms": 0.375, "formation_energy_eV_per_atom": -2.372, "structure_is_from": "the Materials Project"}, {"formula": "Ba", "share_of_atoms": 0.125}], "energy_above_that_mixture_meV_per_atom": 29}, "structure": {"cell": {"a": 8.141, "b": 14.133, "c": 8.457, "beta": 108.78}, "sites": [["Ba", "4i", 0.2419, 0, 0.7768], ["Ba", "8j", 0.2308, 0.1588, 0.2168], ["P", "2a", 0, 0, 0], ["I", "2d", 0, 0.5, 0.5], ["I", "4h", 0, 0.1727, 0.5], ["Br", "4g", 0, 0.3343, 0]], "relaxed_in": "r²SCAN+rVV10", "before_relaxation": {"source": "a calculated one from the Alexandria database", "space_group": "C2/m", "cell": {"a": 8.244, "b": 14.266, "c": 8.734, "beta": 108.19}, "sites": [["Ba", "4i", 0.2407, 0, 0.7816], ["Ba", "8j", 0.2283, 0.1573, 0.2135], ["P", "2a", 0, 0, 0], ["I", "2d", 0, 0.5, 0.5], ["I", "4h", 0, 0.1716, 0.5], ["Br", "4g", 0, 0.3341, 0]]}}, "notes_on_the_results": {"notes": ["Through its 1 P, 3 I and 2 Br, each Ba shares edges with 12 Ba, and corners with 6 Ba (Ba–P/Br/I–Ba 174 to 180°).", "The formation energy is relative to bcc Ba, black P (measured enthalpies usually start from red P or else from white P, which lies higher), solid I₂ and solid Br₂.", "No lower state came from starting with parallel or opposed spins."], "on_the_method": {"known_error": "On compounds with a large volume per atom in our tests, it missed measured formation enthalpies by 0.06 eV per atom and volumes by 1.7% on average. Its competing phases and elements may have used any of our builds. Put on one zero, their energies agreed within 0.13 meV per atom in nine of ten, but about one magnetic run in fifty ended in another state."}}, "run_times": {"relaxation_and_ground_state": ["The learned potential PET-MAD, first guess at the structure, which DFT may not use (12 atoms): 9 s on 4 vCPUs (AMD EPYC).", "r²SCAN+rVV10 single point (12 atoms, 3×3×3 k-mesh, spin-polarised): 13 s on 4 vCPUs (AMD EPYC).", "r²SCAN+rVV10 single point, 9 runs (light settings): from 5 s (12 atoms, 84 k-points) to 28 s (12 atoms, 84 k-points, spin-polarised) on 16 vCPUs, summing to 1.9 min.", "r²SCAN+rVV10 relaxation, 4 runs (12 atoms): from 8 s (100 k-points, 2 steps) to 44 s (100 k-points, spin-polarised, 7 steps) on 16 vCPUs, summing to 2.0 min.", "r²SCAN+rVV10 single point with band energies (12 atoms, 108 k-points, bands at 150 k-points): 42 s on 16 vCPUs (Intel Xeon).", "r²SCAN+rVV10 single point with density of states (12 atoms, 36 k-points, 288-point k-mesh for the density of states): 9 s on 16 vCPUs (AMD EPYC).", "r²SCAN+rVV10+SOC single point with density of states (12 atoms, 36 k-points, 288-point k-mesh for the density of states): 52 s on 16 vCPUs (Intel Xeon).", "Together these used 92 vCPU-minutes."]}}